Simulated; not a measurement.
{"formula": "C8H7N9O8", "space_group": "P-1", "property": "effective masses", "method": {"name": "r²SCAN+rVV10 without spin–orbit coupling or phonons, as the bare bands' conductivity masses, averaged over each edge's carriers at 300 K", "program": "The DFT code and BoltzTraP2 26.3.1"}, "notes": ["A carrier's mass is the harmonic mean over directions.", "The distance to the next band is the least at one k-point, among the states within 0.1 eV of the edge.", "A density-of-states mass gives the effective density of states at 300 K, and can lie under the conductivity mass where a band isn't parabolic.", "Coordinates of k are in the reciprocal axes of the conventional cell.", "The remaining notes are on the crystal's structure and ground state.", "In a crystal of molecules, the gap in r²SCAN+rVV10 was typically 35 to 45% narrower than by G₀W₀ in our tests."], "structure": {"cell": {"a": 8.448, "b": 9.248, "c": 9.543, "alpha": 113.62, "beta": 105.79, "gamma": 92.59}, "sites": [["C", "2i", 0.117, 0.2136, 0.4853], ["C", "2i", 0.2265, 0.8551, 0.1058], ["C", "2i", 0.2378, 0.8987, 0.9863], ["C", "2i", 0.238, 0.5743, 0.2382], ["C", "2i", 0.3269, 0.7903, 0.9015], ["C", "2i", 0.3449, 0.3101, 0.7578], ["C", "2i", 0.3401, 0.649, 0.1852], ["C", "2i", 0.345, 0.5123, 0.3323], ["H", "2i", -0.0005, 0.1357, 0.451], ["H", "2i", 0.102, 0.338, 0.5411], ["H", "2i", 0.1537, 0.192, 0.3782], ["H", "2i", 0.173, 0.9053, 0.2016], ["H", "2i", 0.2753, 0.408, 0.7879], ["H", "2i", 0.3142, 0.4475, 0.396], ["H", "2i", 0.3681, 0.2655, 0.8494], ["O", "2i", 0.0119, 0.3625, 0.8624], ["O", "2i", -0.0038, 0.4749, 0.2517], ["O", "2i", 0.133, 0.1295, 0.0688], ["O", "2i", 0.205, 0.9334, 0.4308], ["O", "2i", 0.2067, 0.0541, 0.8522], ["O", "2i", 0.2493, 0.7242, 0.6327], ["O", "2i", 0.4232, 0.0285, 0.6477], ["O", "2i", 0.4864, 0.1975, 0.2285], ["N", "2i", 0.0637, 0.5617, 0.2069], ["N", "2i", 0.1878, 0.0363, 0.968], ["N", "2i", 0.2465, 0.1868, 0.6041], ["N", "2i", 0.2948, 0.0419, 0.5587], ["N", "2i", 0.306, 0.729, 0.0869], ["N", "2i", 0.3667, 0.7723, 0.7565], ["N", "2i", 0.3711, 0.6883, 0.9622], ["N", "2i", 0.4996, 0.4547, 0.6627], ["N", "2i", 0.5042, 0.3724, 0.7531]], "relaxed_in": "r²SCAN+rVV10", "starting_structure": "a measured one from the Crystallography Open Database"}, "values": {"electron_mass_mₑ": 12, "electron_masses_by_direction_mₑ": {"at 6° from a": 7.2, "at 20° from the normal to the ac plane": 15, "at 16° from [01−1]": 29}, "electron_density_of_states_mass_mₑ": 8.6, "effective_density_of_conduction_states_at_300_K_per_cm3": 6.3e+20, "conduction_bottom_at": "zone-boundary point k = (0.5, 0, −0.5)", "distance_to_the_next_conduction_band_eV": 0.02, "hole_mass_mₑ": 12, "hole_masses_by_direction_mₑ": {"at 23° from [110]": 6.3, "at 19° from c": 13, "at 20° from [1−1−1]": 45}, "hole_density_of_states_mass_mₑ": 9.6, "effective_density_of_valence_states_at_300_K_per_cm3": 7.4e+20, "valence_top_at": "zone-boundary point k = (0.5, −0.5, 0)", "distance_to_the_next_valence_band_eV": 0.0}, "ground_state": {"method": "r²SCAN+rVV10", "program": "dft", "energy_above_hull_meV_per_atom": 663, "magnetic_order": "none"}, "notes_on_the_results": {"notes": ["The remaining notes are on the crystal's structure and ground state.", "Its volume ends 6% smaller than in the measured structure from which it began. The calculation leaves out thermal and zero-point expansion."], "on_the_method": {"known_error": "We have no test on crystals of molecules or on bands as narrow as its electrons' and holes', whose masses depend strongly on the functional, and whose real carriers often hop as small polarons."}}, "run_times": {"this_property": ["r²SCAN+rVV10 single point with band energies, 5 runs (64 atoms, 18 k-points): from 13 s (bands at 2 k-points) to 2.2 min (bands at 320 k-points) on 16 vCPUs (Intel Xeon), summing to 7.2 min.", "BoltzTraP2, band interpolation and Boltzmann transport (64 atoms, 12 bands, 285 irreducible k-points): 4 s on 4 vCPUs (AMD EPYC).", "Together these used 1.9 vCPU-hours."]}}